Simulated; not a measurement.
{"formula": "La3Ag4Si4", "space_group": "Immm", "property": "Bader charges", "method": {"name": "r²SCAN, with Bader's analysis of the density", "program": "our DFT code", "known_error": "In our tests on over 100 crystals, our DFT code's and VASP's mean charges of an element differed by 0.01 e in the median, and by about 0.3 e at most, in perchlorates, where our DFT code's match a calculation with all the electrons."}, "notes": ["Sites are numbered by element in the order of the structure's list, and are given only where an element's atoms differ by 0.05 e or more.", "A Bader charge is not an oxidation state: in a salt it's usually smaller, and in an alloy it also counts how the atoms share the space.", "Our own script averages the atoms' charges, and gives any maximum of the density on a bond between two like atoms of a non-metal or metalloid to those atoms.", "Electrons between the atoms, as in an electride, count as an atom's unless the density has a maximum there."], "structure": {"cell": {"a": 4.491, "b": 7.112, "c": 14.81}, "sites": [["La", "2a", 0, 0, 0], ["La", "4j", 0.5, 0, 0.3692], ["Ag", "8l", 0, 0.3068, 0.3345], ["Si", "4h", 0, 0.1706, 0.5], ["Si", "4i", 0, 0, 0.2155]], "relaxed_in": "r²SCAN", "starting_structure": "a calculated one from the Open Quantum Materials Database"}, "values": {"mean_charges_e": {"La": 1.52, "Ag": -0.38, "Si": -0.76}, "charges_of_unlike_sites_e": {"Si1": -0.92, "Si2": -0.59}, "mean_basin_volumes_Å3": {"La": 22.0, "Ag": 20.3, "Si": 22.3}}, "ground_state": {"method": "r²SCAN", "program": "our DFT code", "energy_above_hull_meV_per_atom": 41, "magnetic_order": "none"}, "run_times": {"this_property": ["Our DFT code, r²SCAN single point with Bader charges (11 atoms, 432 k-points): 19 s on 16 vCPUs (AMD EPYC)."]}}